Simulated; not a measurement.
{"formula": "Sr3PaTi2O9", "space_group": "P-3m1", "property": "relaxed structure and formation energy", "method": {"name": "r²SCAN", "program": "dft", "known_error": "On compounds of Pa to Cm in our tests, with or without rVV10, it missed over 50 measured formation enthalpies by 0.07 to 0.08 eV per atom and 147 volumes by 2.2% on average. Its competing phases and elements may have used any of our builds. Put on one zero, their energies agreed within 0.13 meV per atom in nine of ten, but about one magnetic run in fifty ended in another state."}, "notes": ["A learned potential took the relaxation's first steps, and DFT finished it. No distortion of lower symmetry was looked for, except any that an order of spins or orbitals brings, so the crystal may be unstable against one.", "The values with spin–orbit coupling rest on a further run, with no atom moved and the spins started along c. All the others leave it out. With Pa to Cm we haven't tested the coupling's effect on the formation energy against measurement, and it can differ much between functionals and between programs.", "The hull is built from a list of measured and predicted phases of these elements, in the same method. Most of those were relaxed by a learned potential and then loosely by DFT, which in a few left the potential's cell as it was.", "In our tests the cohesive energies of 22 transition metals missed by 0.4 eV per atom on average, and a compound carries its elements' errors in proportion.", "In our tests the cohesive energies of Th to Cm missed by up to 1 eV per atom.", "The states at the Fermi level are averaged over about 0.1 eV.", "A label such as Sr1 counts that element's sites, in the structure's order.", "Our list of phases has no other structure of this formula, so none was compared.", "Few compounds of Pa have been made, so a missing competing phase is likelier than usual.", "Protactinium has no stable isotope, so this crystal is radioactive.", "Without a U, r²SCAN can turn an insulating oxide or halide with moments into a metal.", "r²SCAN can give a metal moments that are too large, or that the real one lacks, and can choose the wrong order."], "caution": "Some of these results are doubtful; see the notes after them.", "structure": {"cell": {"a": 5.715, "c": 7.2}, "sites": [["Sr", "1a", 0, 0, 0], ["Sr", "2d", "1/3", "2/3", 0.2934], ["Pa", "1b", 0, 0, 0.5], ["Ti", "2d", "1/3", "2/3", 0.8474], ["O", "3e", 0.5, 0, 0], ["O", "6i", 0.1712, 0.8288, 0.6836]], "relaxed_in": "r²SCAN", "before_relaxation": {"source": "a calculated one from the Alexandria database", "space_group": "P-3m1", "cell": {"a": 5.761, "c": 7.262}, "sites": [["Sr", "1a", 0, 0, 0], ["Sr", "2d", "1/3", "2/3", 0.292], ["Pa", "1b", 0, 0, 0.5], ["Ti", "2d", "1/3", "2/3", 0.8464], ["O", "3e", 0.5, 0, 0], ["O", "6i", 0.1709, 0.8291, 0.6829]]}}, "values": {"formation_energy_eV_per_atom": -3.433, "energy_above_hull_meV_per_atom": 56, "cohesive_energy_eV_per_atom": 6.55, "band_gap_eV": 0.0, "states_at_fermi_level_per_eV_per_atom": 0.21, "unenhanced_sommerfeld_coefficient_mJ_per_K2_per_mol_of_atoms": 0.5, "density_g_per_cm3": 5.98, "volume_Å3_per_atom": 13.58, "magnetic_order": "ferromagnetic", "kind_of_order_is_decided_in_this_method": false, "net_moment_μB_per_formula_unit": 1.0, "formation_energy_with_spin_orbit_eV_per_atom": -3.442, "band_gap_with_spin_orbit_eV": 0.0, "states_at_fermi_level_with_spin_orbit_per_eV_per_atom": 0.21, "dimensions_of_bonding": 3, "is_polar": false, "nearest_neighbours_Å": {"Ti–O": 1.98, "Pa–O": 2.15, "Sr–O": 2.68}, "neighbours": {"Sr1": "12 O (6 at 2.84 and 6 at 2.86 Å) [SrO₁₂ cuboctahedron]", "Sr2": "12 O (3 at 2.68, 6 at 2.86 and 3 at 3.24 Å) and 1 Ti at 3.21 Å [SrO₁₂ cuboctahedron]", "Pa": "6 O at 2.15 Å [PaO₆ octahedron, angles 86 to 94°]", "Ti": "6 O (3 at 1.98 and 3 at 1.99 Å) [TiO₆ octahedron]", "O1": "2 Ti at 1.98 Å (180° apart) and 4 Sr (2 at 2.68 and 2 at 2.86 Å)", "O2": "1 Ti at 1.99 Å, 1 Pa at 2.15 Å and 4 Sr (1 at 2.84, 2 at 2.86 and 1 at 3.24 Å)"}, "shortest_distances_of_other_pairs_Å": {"Sr–Pa": 3.6, "Sr–Sr": 3.92, "Ti–Ti": 3.96}, "lowest_mixture_of_other_formulas": [{"formula": "Sr3Ti2O7", "space_group": "I4/mmm", "share_of_atoms": 0.751, "formation_energy_eV_per_atom": -3.395, "structure_is_from": "the Materials Project"}, {"formula": "Sr2Pa11O26", "space_group": "P-1", "share_of_atoms": 0.236, "formation_energy_eV_per_atom": -3.867, "structure_is_by_analogy": true}, {"formula": "Ti2O", "space_group": "Pnnm", "share_of_atoms": 0.012, "formation_energy_eV_per_atom": -1.986, "structure_is_by_analogy": true}], "energy_above_that_mixture_meV_per_atom": 56}, "notes_on_the_results": {"notes": ["Another state ties with parallel spins, which are shown by convention.", "Through its 12 O, Sr1 shares faces with 6 Sr, 2 Pa and 6 Ti, and corners with 12 Sr. Through its 12 O, Sr2 shares faces with 6 Sr, 3 Pa and 5 Ti, and corners with 12 Sr. Through its 6 O, Pa shares faces with 8 Sr, and corners with 6 Ti. Through its 6 O, Ti shares faces with 8 Sr, and corners with 3 Pa and 3 Ti (Ti–O–Ti 180°).", "The formation energy is relative to fcc Sr (ferromagnetic in r²SCAN, unlike the real metal; the moments lower that metal by about 8 meV per Sr atom), tetragonal Pa, ω-Ti (lower in r²SCAN than its usual form) and O₂ molecules.", "The magnetic order is undecided, since the lowest states are too close to rank with confidence.", "The Ti ions lie on a symmetry axis and, by a rough count from the net moment, may have their d level partly filled, and no run started from a Jahn–Teller distortion that alternates from ion to ion. So r²SCAN could have missed a gap that needs such a distortion, or an order of the orbitals or charges.", "Its Fermi level lies about 0.4 eV above a gap of about 3.0 eV, with 1 electron between them for every 15 atoms."]}, "run_times": {"relaxation_and_ground_state": ["The learned potential PET-MAD, first guess at the structure, which DFT may not use (15 atoms): 18 s on 4 vCPUs (AMD EPYC).", "r²SCAN single point, 5 runs (15 atoms): from 14 s (100 k-points, light settings) to 29 s (192 k-points, spin-polarised, light settings) on 4 vCPUs (Intel Xeon), summing to 2.0 min.", "r²SCAN single point, 5 runs (spin-polarised): from 9 s (30 atoms, 50 k-points, light settings) to 40 s (30 atoms, 72 k-points, light settings) on 16 vCPUs (Intel Xeon), summing to 2.0 min.", "r²SCAN relaxation (15 atoms, 240 k-points, spin-polarised, 7 steps): 27 s on 16 vCPUs (Intel Xeon).", "r²SCAN single point (15 atoms, 100 k-points, spin-polarised, light settings): 2.1 min on 4 vCPUs (Intel Xeon).", "r²SCAN single point, 5 runs (spin-polarised, light settings): from 14 s (30 atoms, 50 k-points) to 1.7 min (60 atoms, 48 k-points) on 16 vCPUs (Intel Xeon), summing to 4.8 min.", "r²SCAN single point with band energies, 2 runs (15 atoms, 486 k-points, spin-polarised): 24 s (bands at 9 k-points) and 38 s (bands at 131 k-points) on 16 vCPUs (Intel Xeon).", "r²SCAN single point with density of states (15 atoms, 100 k-points, 800-point k-mesh for the density of states, spin-polarised): 18 s on 16 vCPUs (Intel Xeon).", "r²SCAN+SOC single point with density of states (15 atoms, 100 k-points, 800-point k-mesh for the density of states): 54 s on 16 vCPUs (Intel Xeon).", "Together these used 2.9 vCPU-hours."]}}